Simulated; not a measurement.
{"formula": "MgAu2Ga", "space_group": "P6_3/mmc", "property": "optical response and colour of a metal", "method": {"name": "r²SCAN", "program": "dft", "known_error": "In our tests on 21 metals, its reflectance near 633 nm missed the measured one by 4 percentage points in the median, but by 19 to 28 in copper, TiN and AuAl₂, and in an earlier test by 38 in VN."}, "notes": ["The spectrum is that of independent particles, without local fields or spin–orbit coupling. The free electrons' damping isn't calculated, but taken as 0.1 eV. The transitions between bands are smeared by 0.1 eV, and their lifetimes, which would smooth peaks and dips, are left out.", "A reflectance is a flat surface's at normal incidence, and the colour is that of its mirror reflection in daylight. They and ε are means over polarisations. The film is free-standing and has that mean ε, and the sunlight is AM1.5G. The sphere is far smaller than the wavelength, and a value for a range is a mean over photon energy. The dip is the lowest clear local minimum from 390 to 750 nm, and its place is only rough.", "r²SCAN puts the filled d bands of Au too high, so any transitions from them begin too low, in a true metal by some tenths of an eV.", "The lowest plasmon is taken as the first energy at which ε₁ rises through zero with an ε₂ under 2, or under 5 if that zero is sharp. The strongest peak of energy loss can lie far higher. Over 8 eV ε₁ often grazes zero, so the plasmon can be many eV wide, and another zero could have counted. Its energy hasn't been tested against measurement."], "values": {"unscreened_plasma_energy_of_free_electrons_eV": 6.54, "least_unscreened_plasma_energy_over_polarisations_eV": 4.35, "polarisation_of_plasmon_and_onset": "across c", "lowest_plasmon_eV": 11.38, "interband_onset_eV": null, "reflectance_percent": {"450 nm": 57, "550 nm": 67, "633 nm": 65, "650 nm": 65}, "permittivity_at_633_nm": {"ε1": -6.9, "ε2": 21}, "dip_in_reflectance": {"wavelength_nm": 410, "reflectance_percent": 49}, "interband_ε2": {"0.5 eV": 37, "0.75 eV": 22, "1 eV": 10, "1.25 eV": 19, "1.5 eV": 22, "2 eV": 21, "3 eV": 10, "5 eV": 4.0}, "plasmonic_quality_−ε1/ε2_at_633_nm": 0.33, "colour_CIELAB": {"L*": 85, "a*": -4, "b*": 8, "C*": 9}, "sunlight_absorbed_by_an_opaque_piece_percent": 33, "daylight_through_a_10_nm_film_percent": 24, "width_of_hyperbolic_range_eV": 0.0, "absorption_of_a_small_sphere_in_water_um2_per_um3": {"400 to 700 nm": 18, "700 to 1350 nm": 4.7}, "mean_interband_ε2_from_800_to_2500_nm": 20}, "structure": {"cell": {"a": 4.387, "c": 8.68}, "sites": [["Mg", "2c", "1/3", "2/3", 0.25], ["Au", "4f", "1/3", "2/3", 0.5896], ["Ga", "2a", 0, 0, 0]], "relaxed_in": "r²SCAN", "starting_structure": "a measured one from the Crystallography Open Database"}, "ground_state": {"method": "r²SCAN", "program": "dft", "energy_above_hull_meV_per_atom": 0, "magnetic_order": "none"}, "notes_on_the_results": {"notes": ["The free electrons' plasma energy is 6.54 eV (7.4 across c and 4.3 along c). The plasmon is given for light polarised across c, where the crystal conducts best. With the transitions between bands, the lowest plasmon lies at 11.38 eV, where that polarisation's ε₁ rises through zero and ε₂, with the free electrons' part, is 1.7.", "Up to 8 eV, the mean ε₂ of the transitions between bands has a local peak of 24 at 1.6 eV. For light polarised across c, the ε₂ of the transitions between bands is already over 1 at 0.3 eV, the lowest energy that is looked at, so no onset is given. A clear window, in which it stays under 1 just above the plasmon, is looked for only where the plasmon lies under 5 eV.", "At 633 nm, by axis, ε is −15 + 19i across c and 9.1 + 26i along c. Depending on the polarisation, it reflects 71% across c and 54% along c, a contrast of 17 points.", "The absorption of a small sphere of it in water has no strong, clear peak between 0.5 and 5 eV, but rises to 126 μm² per μm³ by 5 eV. The sphere's plasmon needs ε₁ near −3.5 and a small ε₂.", "From 1.15 eV to 2.45 eV, ε₁ is negative for one polarisation and positive for another, and that is the widest of several such stretches. But to count as hyperbolic it has to be larger in size than ε₂ in both, and no such range is 0.05 eV wide. Within that stretch it comes nearest at 1.32 eV, where ε is −18 + 27i across c and 8.8 + 11i along c."]}, "run_times": {"this_property": ["r²SCAN single point with independent-particle optics (8 atoms, 500 k-points, 43 empty bands): 12 min on 4 vCPUs (AMD EPYC)."]}}